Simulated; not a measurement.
{"subject": "Diffusion of one C adatom on Mo(211)", "series": ["Adatoms on Mo(211), in which the adatom changes", "C adatoms on metals' bcc (211) faces, in which the substrate's metal changes"], "substrate": "The cell has Mo₈₄ and one adatom, in 10.89 × 13.34 Å at 90°, and is 23.2 Å high. It was cut from the bcc crystal (a = 3.143 Å in r²SCAN+rVV10), with close-packed rows along x, and its lowest 36 atoms are held. The clean slab was relaxed in each semilocal method, also from one random shake, which found nothing lower by over 0.02 eV. No other reconstruction was tried, whatever the real face does.", "method": {"r²SCAN+rVV10": "Plane-wave PAW in the DFT code, with a cutoff of 450 eV (the middle of a smooth one), 3 × 3 k-points centred on Γ, Gaussian smearing of 0.15 eV extrapolated to zero, and a dipole correction. Sites and saddles were run without spin, unless a test of each found a lower magnetic state. Each site and saddle is converged to 0.03 eV/Å on DFT's own forces, and each saddle's DFT curvature along its path is negative or nearly zero, unless a doubt says otherwise. Forces had an SCF tolerance of 1e-6 eV an atom, which is looser than the default. Each energy had the default, and the program's search for lower electronic states. In a magnetic slab that search keeps the order of the slab's moments.", "PBEsol": "Converged in the same way at its own lattice constant (-0.4%), with a cutoff of 420 eV. Its points began at r²SCAN+rVV10's, and it had no search of its own for other sites or paths.", "RPBE": "Converged in the same way at its own lattice constant (+1.0%), with a cutoff of 420 eV. Its points began at r²SCAN+rVV10's, and it had no search of its own for other sites or paths.", "search": "The learned potential PET-MAD-S v1.6.0, corrected to this case's 21 r²SCAN+rVV10 points, proposed the structures. From 9 unlike places it found 3 sites and traced 10 paths between sites. Exchange with the surface's atoms isn't covered. Every energy here is DFT's, but which sites a saddle joins, and the stability of each point in other directions, rest on that corrected potential.", "left_out": "The energies have no zero-point or thermal part, and no spin–orbit coupling. The cell is neutral, and the surface has no defects but those named."}, "known_errors": ["Against 87 measured barriers on flat faces, mostly of metals, r²SCAN+rVV10's median error is 26% (0.08 eV), more often too high than too low, which misses our mark of 20%. Between cases that share an adatom or a substrate and differ by over 0.1 eV, it has the right order in 169 of 186 pairs, with a mean error of 47% of the mean difference. The measurements have errors too, and those of different laboratories sometimes differ severalfold. On the 67 that all three have, the median errors are 25% in r²SCAN+rVV10, 26% in PBEsol and 19% in RPBE.", "Against 26 measured adsorption energies of metal atoms, nearly all on metals, r²SCAN+rVV10's median error is 26% (0.53 eV; always guessing the measured median gives 15%), and it binds too strongly in 21. That misses our mark of 10%.", "A harder search from other starts, begun on another potential, was made for 24 random cases of this sort. It changed none of 31 barriers by over 0.03 eV, and 2 more had a value in only one of the searches. Rearranged structures are only met by chance, and it met one over 0.1 eV below the usual search's lowest in 1 of those cases. In one its lowest site was 1.6 eV (20%) higher.", "In 15 random cases on flat metals, two more layers with a finer k-mesh and more vacuum changed barriers by a mean of 0.01 eV (2% of their mean size) and at most 0.03 eV, and adsorption energies by a mean of 0.04 eV (1% or less of their mean size) and at most 0.14 eV. In 1 case the larger cell gave no barrier. In one more the two cells' lowest sites were unlike structures, 2.8 eV apart.", "In 11 random cases on flat metals, a wider cell changed barriers by a mean of 0.01 eV (3% of their mean size) and at most 0.07 eV, and adsorption energies by a mean of 0.04 eV (1% of their mean size) and at most 0.11 eV. In one more the two cells' lowest sites were unlike structures, 1.1 eV apart."], "meanings": "An adsorption energy is from the clean slab and the free atom, and is negative where the atom binds. A barrier for hopping is the highest saddle on the lowest route that was found from the adatom's lowest site to a copy of it, less that site's energy. A structure counts as rearranged, and not as a site, if an atom of the slab has left its place, or if the adatom lies over 2 Å below where it would touch the slab from above (by covalent radii).", "doubts": ["Some of these results are doubtful; see the notes after them."], "energies_eV": {"barrier for hopping, in the easiest direction": {"r²SCAN+rVV10": 1.02, "PBEsol": 1.077, "RPBE": 0.889}, "barrier for hopping, in any other direction": {"r²SCAN+rVV10": 1.024, "PBEsol": 1.144, "RPBE": 0.95}, "adsorption energy": {"r²SCAN+rVV10": -7.509, "PBEsol": -8.107, "RPBE": -7.13}}, "agreement_between_methods": ["The barrier for hopping spans 0.188 eV among these 3 methods, or 19% of their mean size.", "The adsorption energy spans 0.977 eV among these 3 methods, or 13% of their mean size.", "In RPBE the saddle that is given here for another direction is the lower one, so there it gives the easiest direction's barrier.", "They agree on the sign of each energy that more than one of them gives."], "rates_per_second": {"about": "At 25, 100, 250 and 400 °C, for crossing one copy of that saddle from the site that its barrier counts from, by transition-state theory with no tunnelling or recrossing. Every method takes r²SCAN+rVV10's prefactors, which treat the adatom alone, on a held slab, as a quantum harmonic oscillator. The prefactors haven't been checked against measurements, and an error of 0.1 eV in a barrier changes a rate 49-fold at 25 °C and 5.6-fold at 400 °C.", "hopping, in the easiest direction": {"prefactor": "7.4e12, 7.5e12, 7.6e12, 7.7e12 (from vibrations of 11.9, 13.9 and 14.2 THz at the site, and 17.0 and 17.9 THz across the saddle)", "r²SCAN+rVV10": "4.2e-5, 1.3e-1, 1.1e3, 1.8e5", "PBEsol": "4.6e-6, 2.1e-2, 3.2e2, 6.7e4", "RPBE": "6.9e-3, 7.4e0, 2.1e4, 1.7e6", "fastest_over_slowest": "1.5e3, 3.5e2, 65, 26"}, "hopping, in any other direction": {"prefactor": "5.5e12, 5.8e12, 6.1e12, 6.3e12 (from vibrations of 11.9, 13.9 and 14.2 THz at the site, and 18.8 and 19.4 THz across the saddle)", "r²SCAN+rVV10": "2.7e-5, 8.6e-2, 8.3e2, 1.3e5", "PBEsol": "2.5e-7, 2.0e-3, 5.8e1, 1.7e4", "RPBE": "4.8e-4, 8.5e-1, 4.3e3, 4.8e5", "fastest_over_slowest": "1.9e3, 4.2e2, 74, 28"}}, "routes_in_r²SCAN+rVV10": {"barrier for hopping, in the easiest direction": "The route runs along the close-packed rows. On the corrected potential the route has 2 moves, of 2.0 and 1.6 Å, and advances by (-2.7, 0.0) Å.", "barrier for hopping, in any other direction": "The route runs across the close-packed rows. On the corrected potential the route has 3 moves, of 1.6, 2.2 and 1.6 Å, and advances by (0.0, -4.5) Å."}, "sites_and_saddles_in_r²SCAN+rVV10": {"lowest site": {"nearest_neighbours_A": "2 Mo at 2.08, 1 Mo at 2.09, 1 Mo at 2.16", "height_over_the_clean_slab's_outermost_atom_A": 0.42, "most_displaced_atom_of_the_slab": "Mo, by 0.21 Å", "adatom's_Bader_charge_e": -1.28, "adatom's_Hirshfeld_moment_muB": 0.0, "cell's_moment_muB": 0.46, "change_in_the_work_function_eV": 0.04, "atoms_around_the_adatom_A": "C 0.00 0.00 0.00; Mo -0.35 2.02 -0.34; Mo -0.35 -2.03 -0.34; Mo 1.46 0.00 -1.49; Mo -1.47 0.00 -1.58; Mo 2.43 2.27 -0.41; Mo 2.43 -2.28 -0.41; Mo 0.43 2.20 -2.77; Mo 0.43 -2.20 -2.77; Mo -3.12 2.26 -0.43; Mo -3.12 -2.26 -0.43; Mo -0.43 0.00 -4.09"}, "saddle of the hop in the easiest direction": {"energy_over_the_lowest_site_eV": 1.02, "nearest_neighbours_A": "1 Mo at 1.91, 1 Mo at 1.96", "height_over_the_clean_slab's_outermost_atom_A": 0.65, "most_displaced_atom_of_the_slab": "Mo, by 0.26 Å", "adatom's_Bader_charge_e": -1.1, "adatom's_Hirshfeld_moment_muB": 0.01, "cell's_moment_muB": 0.57, "change_in_the_work_function_eV": 0.07, "adatom's_rough_share_of_the_motion_along_the_path": 0.86, "atoms_around_the_adatom_A": "C 0.00 0.00 0.00; Mo 0.59 -1.75 -0.50; Mo -0.57 0.66 -1.75; Mo 2.20 0.57 -1.71; Mo -2.28 -1.58 -0.65; Mo 0.41 2.79 -0.63; Mo 1.25 -1.61 -3.01; Mo 3.22 -1.68 -0.63; Mo -1.45 -1.63 -2.98; Mo -3.28 0.61 -1.76; Mo -2.35 2.88 -0.66"}, "saddle of the hop in another direction": {"energy_over_the_lowest_site_eV": 1.024, "nearest_neighbours_A": "1 Mo at 1.90, 1 Mo at 1.91", "height_over_the_clean_slab's_outermost_atom_A": 1.32, "most_displaced_atom_of_the_slab": "Mo, by 0.15 Å", "adatom's_Bader_charge_e": -1.0, "adatom's_Hirshfeld_moment_muB": 0.0, "cell's_moment_muB": 0.07, "change_in_the_work_function_eV": 0.27, "adatom's_rough_share_of_the_motion_along_the_path": 0.98, "atoms_around_the_adatom_A": "C 0.00 0.00 0.00; Mo -1.47 0.00 -1.20; Mo 1.44 0.00 -1.27; Mo 0.40 2.21 -2.40; Mo 0.40 -2.21 -2.40; Mo -0.52 0.00 -3.66; Mo -2.34 2.23 -2.41; Mo -2.34 -2.24 -2.41"}, "other site 1": {"energy_over_the_lowest_site_eV": 0.354, "nearest_neighbours_A": "1 Mo at 1.98, 1 Mo at 1.99, 1 Mo at 2.03", "height_over_the_clean_slab's_outermost_atom_A": 0.71, "most_displaced_atom_of_the_slab": "Mo, by 0.28 Å", "adatom's_Bader_charge_e": -1.18, "adatom's_Hirshfeld_moment_muB": 0.01, "cell's_moment_muB": 0.33, "change_in_the_work_function_eV": 0.09, "atoms_around_the_adatom_A": "C 0.00 0.00 0.00; Mo 1.42 -1.25 -0.59; Mo -1.55 -1.05 -0.69; Mo 0.26 1.09 -1.70; Mo -2.51 1.13 -1.83; Mo -0.68 -1.11 -3.07; Mo 1.20 3.35 -0.71; Mo 3.00 1.09 -1.80; Mo -1.56 3.36 -0.72; Mo 0.25 -3.33 -1.79; Mo 2.07 -1.11 -3.08"}}, "clean_surface": {"work_function_eV": {"r²SCAN+rVV10": 4.17, "PBEsol": 4.17, "RPBE": 3.91}, "top_layer's_d_band_centre_from_the_Fermi_level_eV": {"r²SCAN+rVV10": {"Mo": -0.21}}, "largest_Hirshfeld_moment_of_an_atom_muB": {"r²SCAN+rVV10": 0.22, "PBEsol": 0.0, "RPBE": 0.0}}, "free_atom": {"moment_muB": {"r²SCAN+rVV10": 2.0, "PBEsol": 2.0, "RPBE": 2.0}}, "notes_on_the_results": {"doubts": ["The clean slab is magnetic in r²SCAN+rVV10 (up to 0.22 μB on an atom), but not in PBEsol and RPBE. That magnetism may be an error of the functional, which its values then carry."]}, "run_times": ["r²SCAN+rVV10 relaxation of a bulk metal in the DFT code (1 atoms): 9 s on 8 vCPUs (AMD EPYC).", "r²SCAN+rVV10 relaxation of a clean slab (84 atoms): 2,131 s on 16 vCPUs (AMD EPYC).", "search for sites and paths on the learned potential PET-MAD-S v1.6.0 (85 atoms): 284 s on 8 vCPUs (AMD EPYC).", "r²SCAN+rVV10 single points that steer the search in the DFT code, 2 runs (85 atoms): 21 s each on one H100.", "search for sites and paths on the learned potential PET-MAD-S v1.6.0, corrected to the DFT points so far, 3 runs (85 atoms): 237 to 647 s each on 8 vCPUs (AMD EPYC, Intel Xeon).", "r²SCAN+rVV10 points that settle a minimum, and its search for lower states, in the DFT code, 2 runs (85 atoms): 126 to 145 s each on one H100.", "r²SCAN+rVV10 points that settle a saddle, and its search for lower states, in the DFT code, 2 runs (85 atoms): 122 to 174 s each on one H100.", "r²SCAN+rVV10 single point of a clean slab, with the search for lower states, in the DFT code (84 atoms): 2,612 s on 16 vCPUs (AMD EPYC).", "r²SCAN+rVV10 states of a free atom in the DFT code (1 atoms): 32 s on 8 vCPUs (AMD EPYC).", "r²SCAN+rVV10 single points for the adatom's vibrations in the DFT code, 3 runs (85 atoms): 58 to 60 s each on one H100.", "PBEsol relaxation of a bulk metal in the DFT code (1 atoms): 7 s on 8 vCPUs (AMD EPYC).", "PBEsol relaxation of a clean slab, 2 runs (84 atoms): 53 to 301 s each on 16 vCPUs (AMD EPYC).", "PBEsol single point of a clean slab, with the search for lower states, in the DFT code (84 atoms): 290 s on 16 vCPUs (AMD EPYC).", "PBEsol states of a free atom in the DFT code (1 atoms): 39 s on 8 vCPUs (AMD EPYC).", "PBEsol points that settle a minimum, and its search for lower states, in the DFT code (85 atoms): 34 s on one H100.", "PBEsol points that settle a saddle, and its search for lower states, in the DFT code, 2 runs (85 atoms): 35 to 50 s each on one H100.", "RPBE relaxation of a bulk metal in the DFT code (1 atoms): 7 s on 8 vCPUs (AMD EPYC).", "RPBE relaxation of a clean slab, 2 runs (84 atoms): 43 to 375 s each on 16 vCPUs (AMD EPYC).", "RPBE single point of a clean slab, with the search for lower states, in the DFT code (84 atoms): 322 s on 16 vCPUs (AMD EPYC).", "RPBE states of a free atom in the DFT code (1 atoms): 84 s on 8 vCPUs (AMD EPYC 9755).", "RPBE points that settle a minimum, and its search for lower states, in the DFT code (85 atoms): 34 s on one H100.", "RPBE points that settle a saddle, and its search for lower states, in the DFT code, 2 runs (85 atoms): 39 to 43 s each on one H100."]}